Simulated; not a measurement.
{"formula": "CsRbNaAs", "space_group": "P6_3mc", "property": "refractive index and optical absorption", "method": {"name": "r²SCAN+rVV10 by independent particles, moved to HSE06's gap, without excitons, local fields, phonons or spin–orbit coupling", "program": "dft", "known_error": "In our tests on 54 crystals with direct gaps over 1.2 eV, it missed the refractive index measured below the gap by 3% on average, while Abbe numbers were about a quarter too high, and absorption near the edge was often only half the measured."}, "caution": "Some of these results are doubtful; see the notes after them.", "structure": {"cell": {"a": 5.41, "c": 11.71}, "sites": [["Cs", "2b", "1/3", "2/3", 0], ["Rb", "2b", "1/3", "2/3", 0.3227], ["Na", "2a", 0, 0, 0.1684], ["As", "2b", "1/3", "2/3", 0.6674]], "relaxed_in": "r²SCAN+rVV10", "starting_structure": "a calculated one from the Open Quantum Materials Database"}, "values": {"refractive_index_at_long_wavelengths": 2.61, "electronic_permittivity": 6.79, "refractive_index_at_589_nm": 3.24, "refractive_index_at_589_nm_by_polarisation": {"across c": 3.3, "along c": 3.16}, "birefringence_at_long_wavelengths": 0.08, "birefringence_at_589_nm": 0.143, "abbe_number": null, "onset_of_direct_absorption_at_1_per_μm_eV": 1.1, "onset_above_band_gap_eV": 0.27, "onset_of_direct_absorption_at_10_per_μm_eV": 1.93, "direct_absorption_at_589_nm_per_μm": 30, "efficiency_of_an_ideal_solar_cell_0.5_μm_thick_by_direct_absorption_percent": 21.6}, "ground_state": {"method": "r²SCAN+rVV10", "program": "dft", "energy_above_hull_meV_per_atom": 7, "magnetic_order": "none"}, "notes_on_the_results": {"notes": ["Every transition is moved up by 0.22 eV, which makes the least direct gap 0.82 eV, as in HSE06. That is also its band gap.", "The transition across r²SCAN+rVV10's least direct gap, at Γ, is forbidden or nearly so: its Kane energy 2|p|²/m is under 0.01 eV. The first transition at that point whose mean Kane energy is 1 eV or more lies 0.24 eV higher.", "Some polarisation reaches 1 per μm at 1.08 eV, and at 1.25 eV all of them do, a spread of 0.16 eV. By axis, it is first reached at 1.08 eV across c and 1.25 eV along c.", "Up to 8 eV, the mean ε₂, smoothed by 0.1 eV, has peaks of 9.4 at 2.3 eV, 6.0 at 3.4 eV and 8.5 at 4.2 eV.", "Light of 589 nm lies above the direct gap, so the index there is the real part of a complex one, which we haven't tested and which can change fast with the wavelength. The mean index doesn't rise from 656 nm to 486, where it is 3.37 and 1.41, so it has no Abbe number.", "Sunlight (AM1.5G) offers 53.1 mA/cm² above the band gap of 0.82 eV, of which a film 500 nm thick on a mirror, with no reflection at its front, absorbs 43.8. With only the radiative loss of a perfect absorber with that gap, a film's efficiency would be 21.6%.", "Spin–orbit coupling, which is left out, narrows the band gap by 0.07 eV, and may move the onsets by as much.", "The onsets share the error of HSE06's gap. In our tests on 27 semiconductors to which it gave under 1 eV, HSE06 missed the measured gap by 0.2 eV on average.", "The remaining notes are on the crystal's structure and ground state.", "Another structure of this formula, one from OQMD in space group P-3m1, lies 7 meV per atom below the crystal.", "At its size, the gap in r²SCAN+rVV10 is typically 20 to 40% too narrow, by our tests, and can be under half the real one."]}, "run_times": {"this_property": ["HSE06 single point with band energies (8 atoms, 75 k-points, bands at 6 k-points): 30 s on 16 vCPUs (Intel Xeon).", "r²SCAN+rVV10 single point with independent-particle optics (8 atoms, 147 k-points, 93 bands, k·p interpolation between the k-points): 55 s on 4 vCPUs (Intel Xeon).", "r²SCAN+rVV10 single point with independent-particle optics (8 atoms, 147 k-points, 1 k-point for the optics, 15 empty bands): 33 s on 4 vCPUs (Intel Xeon).", "Together these used 14 vCPU-minutes."]}}